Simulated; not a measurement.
{"formula": "RbLi(BH4)2", "space_group": "Cmc2_1", "property": "infrared spectrum", "method": {"name": "r²SCAN, from the harmonic vibrations at Γ and the Born charges", "program": "dft", "known_error": "In our tests of r²SCAN on 200 measured infrared and Raman lines of 41 crystals, half of the frequencies were within 1.6% and nine in ten within 7%, soft ones worst, but no intensity was compared with a measurement."}, "notes": ["By symmetry, the optical modes are 14A2, seen in Raman spectra alone; and 21A1 + 13B1 + 21B2, seen in both Raman and infrared spectra.", "Only a few kinds of bond are examined in naming a mode's motion, so it may also stretch others.", "The lines are at their harmonic, transverse frequencies, and a negative one is imaginary. Stability away from Γ wasn't calculated. Intensities are areas, averaged over directions and for a mole of the formula as it's written. A relative one has the largest as 100, and is null where symmetry forbids the line. Brackets give the direction of the field that is absorbed. Only the main shares of the kinetic energy are given.", "The remaining notes are on the crystal's structure and ground state.", "The gap in r²SCAN is typically 20 to 30% too narrow, by our tests."], "caution": "Some of these results are doubtful; see the notes after them.", "structure": {"cell": {"a": 4.5, "b": 14.2, "c": 7.838}, "sites": [["Rb", "4a", 0, 0.1269, 0], ["Li", "4a", 0, 0.3961, 0.0558], ["B", "4a", 0, 0.1881, 0.5843], ["B", "4a", 0, 0.4845, 0.7778], ["H", "4a", 0, 0.102, 0.5759], ["H", "4a", 0, 0.2218, 0.4412], ["H", "4a", 0, 0.4306, 0.3028], ["H", "4a", 0, 0.4692, 0.6246], ["H", "8b", 0.2191, 0.2133, 0.6648], ["H", "8b", 0.2239, 0.4505, 0.839]], "relaxed_in": "r²SCAN", "starting_structure": "a calculated one from the Materials Cloud three-dimensional crystals database, as copied in the data set Massive Atomic Diversity"}, "values": {"infrared_active_lines": 55, "strongest_line_cm-1": null, "as_calculated_for_the_unstable_structure": {"strongest_line_cm-1": 2387, "its_intensity_km_per_mol": 597, "total_intensity_km_per_mol": 3723, "highest_polar_longitudinal_frequency_cm-1": 2467, "lines": [{"frequency_cm-1": -70, "symmetry": "B1 (∥ a)", "relative_intensity": 7, "raman_active": true, "kinetic_energy": "H 77%, Li 21%", "motion": "turns BH₄ groups"}, {"frequency_cm-1": -59, "symmetry": "A2", "relative_intensity": null, "raman_active": true, "kinetic_energy": "H 57%, Li 36%"}, {"frequency_cm-1": 60, "symmetry": "A2", "relative_intensity": null, "raman_active": true, "kinetic_energy": "Rb 97%"}, {"frequency_cm-1": 64, "symmetry": "B2 (∥ b)", "relative_intensity": 0, "raman_active": true, "kinetic_energy": "Rb 99%"}, {"frequency_cm-1": 65, "symmetry": "A1 (∥ c)", "relative_intensity": 0, "raman_active": true, "kinetic_energy": "Rb 95%"}, {"frequency_cm-1": 95, "symmetry": "A1 (∥ c)", "relative_intensity": 8, "raman_active": true, "kinetic_energy": "B 43%, Rb 28%, H 16%", "motion": "shifts BH₄ groups"}, {"frequency_cm-1": 118, "symmetry": "B1 (∥ a)", "relative_intensity": 8, "raman_active": true, "kinetic_energy": "B 40%, Rb 27%, H 21%"}, {"frequency_cm-1": 118, "symmetry": "B2 (∥ b)", "relative_intensity": 12, "raman_active": true, "kinetic_energy": "B 46%, Rb 28%, H 18%", "motion": "shifts BH₄ groups"}, {"frequency_cm-1": 138, "symmetry": "B1 (∥ a)", "relative_intensity": 13, "raman_active": true, "kinetic_energy": "B 44%, H 41%, Li 15%", "motion": "shifts BH₄ groups"}, {"frequency_cm-1": 140, "symmetry": "A2", "relative_intensity": null, "raman_active": true, "kinetic_energy": "B 46%, H 35%, Li 19%", "motion": "shifts BH₄ groups"}, {"frequency_cm-1": 153, "symmetry": "A1 (∥ c)", "relative_intensity": 0, "raman_active": true, "kinetic_energy": "B 61%, H 33%", "motion": "shifts BH₄ groups"}, {"frequency_cm-1": 160, "symmetry": "A1 (∥ c)", "relative_intensity": 0, "raman_active": true, "kinetic_energy": "B 70%, H 26%", "motion": "shifts BH₄ groups"}, {"frequency_cm-1": 178, "symmetry": "A2", "relative_intensity": null, "raman_active": true, "kinetic_energy": "B 62%, H 36%", "motion": "shifts BH₄ groups"}, {"frequency_cm-1": 182, "symmetry": "B2 (∥ b)", "relative_intensity": 0, "raman_active": true, "kinetic_energy": "B 64%, H 23%", "motion": "shifts BH₄ groups"}, {"frequency_cm-1": 193, "symmetry": "A2", "relative_intensity": null, "raman_active": true, "kinetic_energy": "H 41%, Li 38%, B 21%"}, {"frequency_cm-1": 197, "symmetry": "B1 (∥ a)", "relative_intensity": 35, "raman_active": true, "kinetic_energy": "Li 45%, B 27%, H 27%"}, {"frequency_cm-1": 207, "symmetry": "B2 (∥ b)", "relative_intensity": 6, "raman_active": true, "kinetic_energy": "B 53%, H 32%, Li 15%", "motion": "shifts BH₄ groups"}, {"frequency_cm-1": 226, "symmetry": "A1 (∥ c)", "relative_intensity": 14, "raman_active": true, "kinetic_energy": "B 57%, Li 25%, H 18%", "motion": "shifts BH₄ groups"}, {"frequency_cm-1": 249, "symmetry": "B2 (∥ b)", "relative_intensity": 6, "raman_active": true, "kinetic_energy": "B 45%, H 27%, Li 27%", "motion": "shifts BH₄ groups"}, {"frequency_cm-1": 272, "symmetry": "A1 (∥ c)", "relative_intensity": 9, "raman_active": true, "kinetic_energy": "Li 70%, H 15%"}, {"frequency_cm-1": 292, "symmetry": "B1 (∥ a)", "relative_intensity": 0, "raman_active": true, "kinetic_energy": "H 96%", "motion": "turns BH₄ groups"}, {"frequency_cm-1": 296, "symmetry": "A1 (∥ c)", "relative_intensity": 5, "raman_active": true, "kinetic_energy": "H 71%, Li 18%", "motion": "turns BH₄ groups"}, {"frequency_cm-1": 297, "symmetry": "A2", "relative_intensity": null, "raman_active": true, "kinetic_energy": "H 97%", "motion": "turns BH₄ groups"}, {"frequency_cm-1": 298, "symmetry": "B2 (∥ b)", "relative_intensity": 3, "raman_active": true, "kinetic_energy": "Li 58%, H 26%, B 16%"}, {"frequency_cm-1": 318, "symmetry": "B2 (∥ b)", "relative_intensity": 7, "raman_active": true, "kinetic_energy": "H 56%, Li 25%, B 19%"}, {"frequency_cm-1": 322, "symmetry": "A2", "relative_intensity": null, "raman_active": true, "kinetic_energy": "H 90%", "motion": "turns BH₄ groups"}, {"frequency_cm-1": 330, "symmetry": "B1 (∥ a)", "relative_intensity": 0, "raman_active": true, "kinetic_energy": "H 87%", "motion": "turns BH₄ groups"}, {"frequency_cm-1": 355, "symmetry": "A1 (∥ c)", "relative_intensity": 16, "raman_active": true, "kinetic_energy": "Li 53%, H 24%, B 23%"}, {"frequency_cm-1": 363, "symmetry": "B2 (∥ b)", "relative_intensity": 12, "raman_active": true, "kinetic_energy": "Li 45%, B 40%"}, {"frequency_cm-1": 366, "symmetry": "A2", "relative_intensity": null, "raman_active": true, "kinetic_energy": "H 92%", "motion": "turns BH₄ groups"}, {"frequency_cm-1": 409, "symmetry": "B1 (∥ a)", "relative_intensity": 0, "raman_active": true, "kinetic_energy": "H 95%", "motion": "turns BH₄ groups"}, {"frequency_cm-1": 469, "symmetry": "A1 (∥ c)", "relative_intensity": 1, "raman_active": true, "kinetic_energy": "H 91%", "motion": "turns BH₄ groups"}, {"frequency_cm-1": 495, "symmetry": "B2 (∥ b)", "relative_intensity": 0, "raman_active": true, "kinetic_energy": "H 95%", "motion": "turns BH₄ groups"}, {"frequency_cm-1": 1095, "symmetry": "A1 (∥ c)", "relative_intensity": 4, "raman_active": true, "kinetic_energy": "H 85%, B 15%", "motion": "bends BH₄ groups"}, {"frequency_cm-1": 1097, "symmetry": "B2 (∥ b)", "relative_intensity": 1, "raman_active": true, "kinetic_energy": "H 85%", "motion": "bends BH₄ groups"}, {"frequency_cm-1": 1124, "symmetry": "B1 (∥ a)", "relative_intensity": 3, "raman_active": true, "kinetic_energy": "H 86%", "motion": "bends BH₄ groups"}, {"frequency_cm-1": 1124, "symmetry": "A2", "relative_intensity": null, "raman_active": true, "kinetic_energy": "H 83%, B 17%", "motion": "bends BH₄ groups"}, {"frequency_cm-1": 1125, "symmetry": "A1 (∥ c)", "relative_intensity": 7, "raman_active": true, "kinetic_energy": "H 85%, B 15%", "motion": "bends BH₄ groups"}, {"frequency_cm-1": 1127, "symmetry": "B2 (∥ b)", "relative_intensity": 15, "raman_active": true, "kinetic_energy": "H 84%, B 16%", "motion": "bends BH₄ groups"}, {"frequency_cm-1": 1127, "symmetry": "A2", "relative_intensity": null, "raman_active": true, "kinetic_energy": "H 86%", "motion": "bends BH₄ groups"}, {"frequency_cm-1": 1129, "symmetry": "B1 (∥ a)", "relative_intensity": 15, "raman_active": true, "kinetic_energy": "H 83%, B 17%", "motion": "bends BH₄ groups"}, {"frequency_cm-1": 1134, "symmetry": "B2 (∥ b)", "relative_intensity": 2, "raman_active": true, "kinetic_energy": "H 85%", "motion": "bends BH₄ groups"}, {"frequency_cm-1": 1135, "symmetry": "A1 (∥ c)", "relative_intensity": 0, "raman_active": true, "kinetic_energy": "H 85%, B 15%", "motion": "bends BH₄ groups"}, {"frequency_cm-1": 1194, "symmetry": "A1 (∥ c)", "relative_intensity": 11, "raman_active": true, "kinetic_energy": "H 84%, B 16%", "motion": "bends BH₄ groups"}, {"frequency_cm-1": 1202, "symmetry": "B2 (∥ b)", "relative_intensity": 3, "raman_active": true, "kinetic_energy": "H 85%", "motion": "bends BH₄ groups"}, {"frequency_cm-1": 1244, "symmetry": "A1 (∥ c)", "relative_intensity": 0, "raman_active": true, "kinetic_energy": "H 100%", "motion": "bends BH₄ groups"}, {"frequency_cm-1": 1244, "symmetry": "B2 (∥ b)", "relative_intensity": 0, "raman_active": true, "kinetic_energy": "H 100%", "motion": "bends BH₄ groups"}, {"frequency_cm-1": 1254, "symmetry": "B1 (∥ a)", "relative_intensity": 0, "raman_active": true, "kinetic_energy": "H 100%", "motion": "bends BH₄ groups"}, {"frequency_cm-1": 1257, "symmetry": "A2", "relative_intensity": null, "raman_active": true, "kinetic_energy": "H 100%", "motion": "bends BH₄ groups"}, {"frequency_cm-1": 1283, "symmetry": "A2", "relative_intensity": null, "raman_active": true, "kinetic_energy": "H 100%", "motion": "bends BH₄ groups"}, {"frequency_cm-1": 1283, "symmetry": "B1 (∥ a)", "relative_intensity": 1, "raman_active": true, "kinetic_energy": "H 100%", "motion": "bends BH₄ groups"}, {"frequency_cm-1": 1333, "symmetry": "B2 (∥ b)", "relative_intensity": 0, "raman_active": true, "kinetic_energy": "H 100%", "motion": "bends BH₄ groups"}, {"frequency_cm-1": 1334, "symmetry": "A1 (∥ c)", "relative_intensity": 0, "raman_active": true, "kinetic_energy": "H 100%", "motion": "bends BH₄ groups"}, {"frequency_cm-1": 2354, "symmetry": "B2 (∥ b)", "relative_intensity": 2, "raman_active": true, "kinetic_energy": "H 100%", "motion": "stretches B–H symmetrically"}, {"frequency_cm-1": 2356, "symmetry": "A1 (∥ c)", "relative_intensity": 1, "raman_active": true, "kinetic_energy": "H 100%", "motion": "stretches B–H symmetrically"}, {"frequency_cm-1": 2374, "symmetry": "B1 (∥ a)", "relative_intensity": 82, "raman_active": true, "kinetic_energy": "H 91%", "motion": "stretches B–H antisymmetrically"}, {"frequency_cm-1": 2374, "symmetry": "A2", "relative_intensity": null, "raman_active": true, "kinetic_energy": "H 91%", "motion": "stretches B–H antisymmetrically"}, {"frequency_cm-1": 2377, "symmetry": "A1 (∥ c)", "relative_intensity": 4, "raman_active": true, "kinetic_energy": "H 98%", "motion": "stretches B–H"}, {"frequency_cm-1": 2379, "symmetry": "B2 (∥ b)", "relative_intensity": 0, "raman_active": true, "kinetic_energy": "H 98%", "motion": "stretches B–H"}, {"frequency_cm-1": 2387, "symmetry": "B2 (∥ b)", "relative_intensity": 100, "raman_active": true, "kinetic_energy": "H 91%", "motion": "stretches B–H antisymmetrically"}, {"frequency_cm-1": 2391, "symmetry": "A1 (∥ c)", "relative_intensity": 9, "raman_active": true, "kinetic_energy": "H 91%", "motion": "stretches B–H antisymmetrically"}, {"frequency_cm-1": 2408, "symmetry": "A1 (∥ c)", "relative_intensity": 42, "raman_active": true, "kinetic_energy": "H 91%", "motion": "stretches B–H antisymmetrically"}, {"frequency_cm-1": 2416, "symmetry": "A1 (∥ c)", "relative_intensity": 60, "raman_active": true, "kinetic_energy": "H 90%", "motion": "stretches B–H antisymmetrically"}, {"frequency_cm-1": 2424, "symmetry": "B2 (∥ b)", "relative_intensity": 29, "raman_active": true, "kinetic_energy": "H 92%", "motion": "stretches B–H antisymmetrically"}, {"frequency_cm-1": 2438, "symmetry": "B2 (∥ b)", "relative_intensity": 2, "raman_active": true, "kinetic_energy": "H 91%", "motion": "stretches B–H antisymmetrically"}, {"frequency_cm-1": 2439, "symmetry": "A1 (∥ c)", "relative_intensity": 19, "raman_active": true, "kinetic_energy": "H 92%", "motion": "stretches B–H antisymmetrically"}, {"frequency_cm-1": 2456, "symmetry": "A2", "relative_intensity": null, "raman_active": true, "kinetic_energy": "H 90%", "motion": "stretches B–H antisymmetrically"}, {"frequency_cm-1": 2456, "symmetry": "B1 (∥ a)", "relative_intensity": 42, "raman_active": true, "kinetic_energy": "H 90%", "motion": "stretches B–H antisymmetrically"}, {"frequency_cm-1": 2456, "symmetry": "B2 (∥ b)", "relative_intensity": 0, "raman_active": true, "kinetic_energy": "H 91%", "motion": "stretches B–H antisymmetrically"}]}}, "ground_state": {"method": "r²SCAN", "program": "dft", "energy_above_hull_meV_per_atom": 9, "magnetic_order": "none"}, "notes_on_the_results": {"notes": ["The second strongest line, at 2374 cm⁻¹, is 82% as strong as the strongest, so a small error could make them change places. No line or strength counts as a value, since the structure is unstable.", "The Born charges, as means over directions and each element's atoms, are 1.20 for Rb, 1.04 for Li, 0.16 for B and −0.32 for H.", "An imaginary frequency means that in r²SCAN the crystal would distort along that vibration. Moving the atoms along the vibration at 70i cm⁻¹ would lower the space group to Cc.", "The remaining notes are on the crystal's structure and ground state.", "The crystal lies 9 meV per atom above another structure of this formula, one built by analogy with a form of KLiB₂H₈, in space group Pnma."]}, "run_times": {"this_property": ["r²SCAN DFPT Γ-point phonons, permittivity and Born charges with their ground state (24 atoms, 45 k-points, 96-point k-mesh for the field's response in a reduced basis, 192-point k-mesh for the sum of the electric susceptibility): 3.4 min on 16 vCPUs (AMD EPYC)."]}}